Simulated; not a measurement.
{"formula": "Cu3P", "space_group": "P-3m1", "property": "plasma frequency and Fermi velocity", "method": {"name": "r²SCAN", "program": "The DFT code and BoltzTraP2 26.3.1", "known_error": "In our tests on 28 metals, its plasma frequencies missed the measured ones by 13% in the median and were mostly too high, most of all in the magnets Fe and FeSn, at 1.7 and 2.6 times the measured."}, "notes": ["BoltzTraP2 interpolated the bands from 264 irreducible k-points. The sums over the Fermi surface are at 300 K, without spin–orbit coupling. The plasma frequency is Drude's, unscreened. All electrons are taken to have one mean free path λ, which isn't calculated. Correlations that make electrons heavier are left out.", "The remaining notes are on the crystal's structure and ground state.", "A real form can lie above another if it is made at high pressure or temperature. DFT can also misrank two forms, as r²SCAN puts rutile above anatase, and hcp Co above bcc."], "caution": "The crystal's structure or ground state is in some doubt; see the notes after the results.", "values": {"plasma_frequency_eV": 2.96, "rms_fermi_velocity_1e5_m_per_s": 6.05, "resistivity_times_mean_free_path_1e-16_ohm_m2": 37.8, "lowest_plasma_frequency_eV": 2.47, "highest_plasma_frequency_eV": 3.17, "resistivity_times_mean_free_path_along_best_axis_1e-16_ohm_m2": 32.9, "resistivity_times_mean_free_path_along_worst_axis_1e-16_ohm_m2": 54.0}, "structure": {"cell": {"a": 4.023, "c": 7.107}, "sites": [["Cu", "2c", 0, 0, 0.2092], ["Cu", "2d", "1/3", "2/3", 0.0575], ["Cu", "2d", "1/3", "2/3", 0.4082], ["P", "2d", "1/3", "2/3", 0.7336]], "relaxed_in": "r²SCAN", "starting_structure": "a calculated one from the Materials Project"}, "ground_state": {"method": "r²SCAN", "program": "dft", "energy_above_hull_meV_per_atom": 83, "magnetic_order": "none"}, "notes_on_the_results": {"notes": ["The plasma frequency is 3.17 eV in the ab plane and 2.47 along c, with a root mean square of 2.96.", "The resistivity times λ is 32.9 × 10⁻¹⁶ Ω m² in the ab plane and 54.0 along c, with a harmonic mean of 37.8.", "The remaining notes are on the crystal's structure and ground state.", "Another structure of this formula, one built by analogy with a form of Cu₃As, in space group I-43d, lies 72 meV per atom below the crystal."]}, "run_times": {"this_property": ["r²SCAN single point with band energies (8 atoms, 576 k-points, bands at 101 k-points): 14 s on 4 vCPUs (AMD EPYC).", "r²SCAN single point with band energies, 2 runs (8 atoms, 576 k-points): 8 s (bands at 264 k-points) and 10 s (bands at 320 k-points) on 16 vCPUs (AMD EPYC).", "BoltzTraP2, band interpolation and Boltzmann transport, 2 runs (8 atoms, 6 bands): 8 s (101 irreducible k-points) and 8 s (264 irreducible k-points) on 4 vCPUs (Intel Xeon).", "Together these used 6.8 vCPU-minutes."]}}